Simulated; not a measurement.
{"formula": "Ba2Nb6O15(TeO3)2", "space_group": "C2/m", "property": "Seebeck coefficient against doping and temperature", "of": {"carriers": "electrons"}, "method": {"name": "Boltzmann equation at a constant relaxation time, on HSE06's bands with spin–orbit coupling, as our own script fitted them to its levels and r²SCAN's", "program": "The DFT code and BoltzTraP2 26.3.1", "known_error": "In our only tests with gaps over 1 eV in r²SCAN, on three oxides and TiCoSb, whose gaps reach 2.2 eV, it fell short of all 14 measured coefficients, typically by a third."}, "notes": ["BoltzTraP2 interpolated the bands from 331 k-points that symmetry leaves distinct, and misses further points near the edges by about 2 meV.", "Each mass is that of one parabolic band with as many electrons and the same conductivity or Seebeck coefficient.", "The values without an axis are for grains of all orientations side by side. In so low a symmetry the axes are the conductivity's principal ones, which are found anew at each doping and temperature.", "While one sign of carrier conducts, the coefficient depends on how the relaxation time changes with energy, and not on its length. The second set of values has scattering in proportion to the density of states, which in doped crystals missed measurements by more, nearly always falling short, and sometimes had the wrong sign.", "Doping only moves the Fermi level in the static crystal's bands, which is crude at 10²¹ per cm³. Phonon drag and polarons are left out, and whether the crystal can be so doped or so heated isn't calculated.", "The remaining notes are on the crystal's structure and ground state.", "The gap in r²SCAN is typically 20 to 30% too narrow, by our tests."], "caution": "Some of these results are doubtful; see the notes after them.", "values": {"net_doping_per_cm3": [1e+18, 1e+19, 1e+20, 1e+21], "seebeck_coefficient_microvolt_per_K": {"300 K": [-608, -412, -240, -99], "600 K": [-727, -529, -334, -148], "900 K": [-769, -570, -372, -177]}, "seebeck_coefficient_with_scattering_by_density_of_states_microvolt_per_K": {"300 K": [-489, -293, -118, -82], "600 K": [-636, -439, -252, -121], "900 K": [-717, -519, -325, -159]}, "seebeck_coefficient_by_axis_microvolt_per_K": {"best conducting": {"300 K": [-702, -504, -307, -105], "600 K": [-749, -551, -351, -145], "900 K": [-770, -572, -373, -169]}, "second": {"300 K": [-534, -338, -161, -94], "600 K": [-697, -500, -312, -177], "900 K": [-783, -584, -390, -214]}, "third": {"300 K": [-544, -347, -166, -34], "600 K": [-645, -447, -252, -78], "900 K": [-693, -495, -298, -110]}}, "conductivity_over_relaxation_time_1e18_per_ohm_m_s": {"300 K": [0.025, 0.24, 2.3, 21], "600 K": [0.021, 0.21, 2.1, 20], "900 K": [0.02, 0.2, 1.9, 19]}, "conductivity_over_relaxation_time_by_axis_1e18_per_ohm_m_s": {"best conducting": {"300 K": [0.032, 0.32, 3.7, 49], "600 K": [0.042, 0.42, 4.3, 44], "900 K": [0.041, 0.41, 4.1, 40]}, "second": {"300 K": [0.03, 0.29, 2.3, 9.6], "600 K": [0.016, 0.16, 1.5, 12], "900 K": [0.014, 0.14, 1.4, 13]}, "third": {"300 K": [0.012, 0.12, 0.98, 3.7], "600 K": [0.0056, 0.056, 0.51, 2.9], "900 K": [0.0036, 0.035, 0.34, 2.3]}}, "fermi_level_above_the_conduction_band_bottom_eV": {"300 K": [-0.11, -0.05, 0.02, 0.12], "600 K": [-0.29, -0.17, -0.05, 0.1], "900 K": [-0.5, -0.32, -0.14, 0.07]}, "conductivity_mass_in_electron_masses": {"300 K": [1.1, 1.1, 1.2, 1.4], "600 K": [1.3, 1.3, 1.3, 1.4], "900 K": [1.4, 1.4, 1.4, 1.5]}, "seebeck_mass_in_electron_masses": {"300 K": [2.4, 2.5, 2.9, 3.6], "600 K": [3.1, 3.1, 3.1, 3.0], "900 K": [2.8, 2.8, 2.8, 2.6]}, "highest_power_factor_over_relaxation_time_1e10_W_per_m_K2_s": {"300 K": 23, "600 K": 44, "900 K": 58}, "doping_at_that_power_factor_per_cm3": {"300 K": 6e+20, "600 K": 8e+20, "900 K": 1e+21}, "seebeck_coefficient_at_that_power_factor_microvolt_per_K": {"300 K": -135, "600 K": -166, "900 K": -177}, "gap_of_these_bands_eV": 3.68}, "structure": {"cell": {"a": 16.757, "b": 5.705, "c": 9.645, "beta": 96.78}, "sites": [["Ba", "4i", 0.1393, 0, 0.5285], ["Nb", "4i", 0.0982, 0, 0.9155], ["Nb", "4i", 0.3234, 0, 0.8308], ["Nb", "4i", 0.4808, 0, 0.3369], ["Te", "4i", 0.2746, 0, 0.2493], ["O", "2a", 0, 0, 0], ["O", "4h", 0, 0.2788, 0.5], ["O", "4i", 0.2095, 0, 0.8496], ["O", "4i", 0.358, 0, 0.3975], ["O", "4i", 0.4183, 0, 0.7209], ["O", "8j", 0.0659, 0.2408, 0.7788], ["O", "8j", 0.145, 0.2489, 0.0535], ["O", "8j", 0.2183, 0.2407, 0.331]], "relaxed_in": "r²SCAN", "starting_structure": "a measured one from the Crystallography Open Database"}, "ground_state": {"method": "r²SCAN", "program": "dft", "energy_above_hull_meV_per_atom": 0, "magnetic_order": "none"}, "notes_on_the_results": {"notes": ["The bands are r²SCAN's, corrected by a fit to HSE06's own levels at 48 k-points. Near the edges the fit misses a point that is left out of it by about 9 meV, on average.", "The bands have a gap of 3.68 eV, against a gap of 2.73 eV in r²SCAN with spin–orbit coupling.", "Within 0.3 eV of their bottom, the conduction bands have minima at the zone-boundary point k = (0, 0, 0.5) (one valley), at the zone-boundary point k = (1, 0, −0.5) (one valley, 0.09 eV higher) and at the zone-boundary point k = (0, 0, 0.5) (one valley, 0.10 eV higher). Here k is in the reciprocal axes of the conventional cell. Near the valence band's top the fit misses one of HSE06's own levels by 32 meV. Valleys with a barrier of under 15 meV between them count as one.", "The highest power factor is sought among the dopings of 10¹⁷ to 10²¹ per cm³ that give the coefficient the carriers' own sign, and leave the Fermi level within 0.5 eV of the gap. At 900 K it is still rising at one of those limits."]}, "run_times": {"this_property": ["r²SCAN+SOC single point with band energies, 12 runs (31 atoms, 24 k-points): from 30 s (bands at 4 k-points) to 2.2 min (bands at 53 k-points) on 16 vCPUs (Intel Xeon), summing to 16 min.", "Gaussian-process model of a hybrid's correction to the bands, 4 runs: 3 to 4 s each on 4 vCPUs (AMD EPYC), summing to 15 s.", "HSE06+SOC single point with band energies, 7 runs (31 atoms, 10 k-points, bands at 6 k-points, light settings): 1.9 to 4.3 min each on 32 vCPUs (Intel Xeon), summing to 21 min.", "BoltzTraP2, band interpolation and Boltzmann transport (31 atoms, 24 bands, 331 irreducible k-points): 7 s on 4 vCPUs (AMD EPYC).", "BoltzTraP2, band interpolation and search for valleys (31 atoms, 24 bands, 331 irreducible k-points): 4 s on 4 vCPUs (AMD EPYC).", "Together these used 15 vCPU-hours."]}}